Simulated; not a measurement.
{"formula": "VNi15Sn4", "space_group": "P4/mmm", "property": "electric field gradients and quadrupole couplings", "method": {"name": "r²SCAN", "program": "our DFT code", "known_error": "In our tests on 74 crystals, 83 quadrupole couplings of various elements lay typically 10% from the measured ones, and within 25% four times in five, though small ones can be far off."}, "notes": ["The gradients are for atoms at rest. Vzz is the tensor's principal value of largest size. A coupling is the size of eQVzz/h, for the isotope's tabulated quadrupole moment Q (Stone, IAEA, INDC(NDS)-0833, 2021). A site's number counts its element's sites in the structure's order.", "Spin–orbit coupling is left out, which can move the gradients at and beside Sn. In our tests it moved some heavy elements' by next to nothing, and Bi's in Bi₂Se₃ by over half."], "caution": "Some of these results are doubtful; see the notes after them.", "values": {"sites": {"V": {"Vzz_1e21_V_per_m2": 1.4, "asymmetry": 0.0, "Vzz_axis": "along c", "isotope": "51V", "quadrupole_coupling_size_MHz": 1.76, "highest_NQR_line_MHz": 0.378}, "Ni1": {"Vzz_1e21_V_per_m2": -4.66, "asymmetry": 0.0, "isotope": "61Ni", "quadrupole_coupling_size_MHz": 18.2, "highest_NQR_line_MHz": 9.12}, "Ni2": {"Vzz_1e21_V_per_m2": -4.25, "asymmetry": 0.1, "isotope": "61Ni", "quadrupole_coupling_size_MHz": 16.7, "highest_NQR_line_MHz": 8.34}, "Ni3": {"Vzz_1e21_V_per_m2": -3.75, "asymmetry": 0.0, "isotope": "61Ni", "quadrupole_coupling_size_MHz": 14.7, "highest_NQR_line_MHz": 7.35}, "Ni4": {"Vzz_1e21_V_per_m2": -4.24, "asymmetry": 0.0, "isotope": "61Ni", "quadrupole_coupling_size_MHz": 16.6, "highest_NQR_line_MHz": 8.3}, "Ni5": {"Vzz_1e21_V_per_m2": -4.28, "asymmetry": 0.64, "isotope": "61Ni", "quadrupole_coupling_size_MHz": 16.8, "highest_NQR_line_MHz": 8.95}, "Ni6": {"Vzz_1e21_V_per_m2": -4.17, "asymmetry": 0.11, "isotope": "61Ni", "quadrupole_coupling_size_MHz": 16.3, "highest_NQR_line_MHz": 8.19}, "Sn1": {"Vzz_1e21_V_per_m2": 1.41, "asymmetry": 0.0}, "Sn2": {"Vzz_1e21_V_per_m2": 0.04, "asymmetry": 0.0}}}, "structure": {"cell": {"a": 3.662, "c": 18.187}, "sites": [["V", "1a", 0, 0, 0], ["Ni", "1c", 0.5, 0.5, 0], ["Ni", "2e", 0, 0.5, 0.5], ["Ni", "2h", 0.5, 0.5, 0.1928], ["Ni", "2h", 0.5, 0.5, 0.3973], ["Ni", "4i", 0, 0.5, 0.0896], ["Ni", "4i", 0, 0.5, 0.2956], ["Sn", "2g", 0, 0, 0.1948], ["Sn", "2g", 0, 0, 0.3984]], "relaxed_in": "r²SCAN", "starting_structure": "a calculated one from the Alexandria database"}, "ground_state": {"method": "r²SCAN", "program": "our DFT code", "energy_above_hull_meV_per_atom": 4, "magnetic_order": "none"}, "notes_on_the_results": {"notes": ["By Löwdin's projections, V's d orbitals hold 3.92 electrons, and dxy + dx²−y² − (dxz + dyz)/2 − dz² is +0.05, with z along the axis of Vzz. These counts move charge from anions to cations, so they compare only between sites with like neighbours, and to about 0.03 electron. A positive imbalance makes Vzz more positive, but uneven p orbitals, which aren't counted, often outweigh it.", "The gradient at Ni1, Ni2, Ni3, Ni4, Ni5 and Ni6 is less sure than the known error says. In our repeats of gradients over 0.3 × 10²¹ V/m² that passed our other checks, our DFT code's and VASP's sizes differed by over a quarter at 17 of 48 sites of Ni and 12 of 44 of Ir, against 4% of all others.", "At Ni1, Ni2, Ni3, Ni4, Ni5, Ni6, Sn1 and Sn2, a coarser mesh of k-points may change the gradient by up to a quarter, or by 0.04 × 10²¹ V/m² where it is small."]}, "run_times": {"this_property": ["Our DFT code, r²SCAN single point with electric field gradients, 2 runs (20 atoms): 45 s (392 k-points) and 51 s (864 k-points) on 16 vCPUs.", "Our DFT code, r²SCAN single point (20 atoms, 900 k-points): 55 s on 16 vCPUs (AMD EPYC).", "Together these used 40 vCPU-minutes."]}}